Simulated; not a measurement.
{"formula": "Sr2LaIn3", "space_group": "Cmmm", "property": "plasma frequency and Fermi velocity", "method": {"name": "r²SCAN", "program": "The DFT code and BoltzTraP2 26.3.1", "known_error": "In our tests on 28 metals, its plasma frequencies missed the measured ones by 13% in the median and were mostly too high, most of all in the magnets Fe and FeSn, at 1.7 and 2.6 times the measured."}, "notes": ["BoltzTraP2 interpolated the bands from 261 irreducible k-points. The sums over the Fermi surface are at 300 K, without spin–orbit coupling. The plasma frequency is Drude's, unscreened. All electrons are taken to have one mean free path λ, which isn't calculated. Correlations that make electrons heavier are left out."], "values": {"plasma_frequency_eV": 3.33, "rms_fermi_velocity_1e5_m_per_s": 5.38, "resistivity_times_mean_free_path_1e-16_ohm_m2": 25.4, "lowest_plasma_frequency_eV": 2.99, "highest_plasma_frequency_eV": 3.49, "resistivity_times_mean_free_path_along_best_axis_1e-16_ohm_m2": 21.6, "resistivity_times_mean_free_path_along_worst_axis_1e-16_ohm_m2": 32.1}, "structure": {"cell": {"a": 5.678, "b": 17.08, "c": 8.047}, "sites": [["Sr", "2a", 0, 0, 0], ["Sr", "2d", 0, 0, 0.5], ["Sr", "4i", 0, 0.3333, 0], ["La", "4j", 0, 0.3397, 0.5], ["In", "4l", 0, 0.5, 0.2485], ["In", "8n", 0, 0.1708, 0.2606]], "relaxed_in": "r²SCAN", "starting_structure": "a calculated one from the Alexandria database"}, "ground_state": {"method": "r²SCAN", "program": "dft", "energy_above_hull_meV_per_atom": 26, "magnetic_order": "none"}, "notes_on_the_results": {"notes": ["The plasma frequency is 3.49 eV along c, 3.48 along b and 2.99 along a, with a root mean square of 3.33. On their own k-mesh, these sums have 0.48 states per eV and atom at the Fermi level.", "The resistivity times λ is 21.6 × 10⁻¹⁶ Ω m² along c, 24.6 along b and 32.1 along a, with a harmonic mean of 25.4."]}, "run_times": {"this_property": ["r²SCAN single point with band energies, 5 runs (12 atoms, 144 k-points): from 12 s (bands at 45 k-points) to 32 s (bands at 320 k-points) on 16 vCPUs (AMD EPYC), summing to 1.9 min.", "BoltzTraP2, band interpolation and Boltzmann transport, 3 runs (12 atoms, 8 bands): from 4 s (45 irreducible k-points) to 5 s (261 irreducible k-points) on 4 vCPUs (Intel Xeon), summing to 13 s.", "Together these used 32 vCPU-minutes."]}}